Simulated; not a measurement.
{"formula": "YPd2Sn", "space_group": "P2_1/m", "property": "orbital make-up of the electronic states", "method": {"name": "r²SCAN, with Löwdin's projections of the states", "program": "our DFT code", "known_error": "In our tests on 61 crystals, our DFT code and VASP agreed within 0.05 eV on a centre and 1 point on a share nine times in ten, but another choice of orbitals often changes a share by 10 to 60% of itself, and typically moves a centre by 0.1 eV, or by 0.3 for an early metal's d and 0.7 for a metal's p."}, "notes": ["Our DFT code projects the states on free atoms' orbitals, made orthogonal by Löwdin's method, and our own script averages over energy, so counts and shares are approximate.", "A shell's centre is the mean energy of the middle 80% of its filled states, over all its element's atoms, and its marks are the means around their 10% and 90% points. Its count includes its share of the bonds, so a formally empty shell has one too.", "Energies are from the Fermi level, and states are counted down to −12 eV, or −17 for Y 4d, Sn 5s and Sn 5p. A shell may have gaps between its marks, so its centre is a mean and needn't be a level. Weight in a distant band can pull a mark far out, and the centre too.", "Densities of states are of both spins, and are converged to about 5%, except beside narrow peaks and in dips. Those at the Fermi level are averaged over about 0.1 eV, so beside a steep edge they take in its tail.", "The rest of the states lies in shells that aren't named, such as most elements' outer s, or in no orbital, as between the atoms. Most metals' empty p shells aren't projected on, so their neighbours' counts and shares take in part of that weight.", "The d shell of Y is wide enough to take in part of the neighbours' states, so its weight in the filled states and at the Fermi level can be too high.", "These states are calculated without spin–orbit coupling, which would split Sn 5p."], "caution": "The crystal's structure or ground state is in some doubt; see the notes after the results.", "values": {"filled_shells": {"Y 4d": {"electrons_per_atom": 2.0, "centre_eV": -2.78, "lower_mark_eV": -6.2, "upper_mark_eV": -0.4}, "Pd 4d": {"electrons_per_atom": 9.3, "centre_eV": -3.25, "lower_mark_eV": -4.5, "upper_mark_eV": -1.9}, "Sn 5s": {"electrons_per_atom": 1.3, "centre_eV": -7.96, "lower_mark_eV": -8.9, "upper_mark_eV": -2.6}, "Sn 5p": {"electrons_per_atom": 2.9, "centre_eV": -3.06, "lower_mark_eV": -5.1, "upper_mark_eV": -0.5}}, "states_at_the_fermi_level_per_eV_per_atom": 0.42, "mean_states_per_eV_per_atom_in_ranges_from_the_fermi_level": {"−1.5 to 0 eV": 0.54, "−0.3 to 0 eV": 0.44, "0 to 0.3 eV": 0.41, "0 to 1.5 eV": 0.35}, "shares_at_the_fermi_level_percent": {"Y 4d": 31, "Sn 5p": 28, "Pd 4d": 28, "Sn 5s": 2, "the rest": 11}, "states_at_the_fermi_level_per_eV_per_atom_of_its_element": {"Y 4d": 0.52, "Pd 4d": 0.23, "Sn 5s": 0.033, "Sn 5p": 0.47}}, "structure": {"cell": {"a": 4.937, "b": 4.695, "c": 6.768, "beta": 94.41}, "sites": [["Y", "2e", 0.218, 0.25, 0.2388], ["Pd", "2e", 0.6858, 0.25, 0.033], ["Pd", "2e", 0.7436, 0.25, 0.4987], ["Sn", "2e", 0.263, 0.25, 0.7347]], "relaxed_in": "r²SCAN", "starting_structure": "a calculated one from the Open Quantum Materials Database"}, "ground_state": {"method": "r²SCAN", "program": "our DFT code", "energy_above_hull_meV_per_atom": 25, "magnetic_order": "none"}, "notes_on_the_results": {"notes": ["Within 1.5 eV of the Fermi level the density of states, per eV and atom and averaged over about 0.1 eV, is highest (0.70) at −1.00 eV. It stays above half of that from −1.48 to +0.47 eV. Within 1.5 eV of the Fermi level it is lowest (0.25) at +1.05 eV.", "The remaining notes are on the crystal's structure and ground state.", "The crystal lies 25 meV per atom above another structure of this formula, one built by analogy with a form of YPt₂Sn, in space group P6_3/mmc."]}, "run_times": {"this_property": ["Our DFT code, r²SCAN single point with density of states (8 atoms, 336 k-points, 1,960-point k-mesh for the density of states): 58 s on 16 vCPUs (Intel Xeon)."]}}